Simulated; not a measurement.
{"formula": "Sn2P5O15", "space_group": "Pc", "property": "Mössbauer parameters", "of": {"nucleus": "119Sn"}, "method": {"name": "r²SCAN", "program": "dft", "known_error": "In our tests its isomer shifts missed 27 measured ones by 0.12 mm/s on average, and its splittings were typically a quarter off, and too large for tin(II)."}, "notes": ["The parameters are for atoms at rest. Velocities are for the γ ray of 23.87 keV. The splitting has the sign of eQVzz, for the excited level's tabulated quadrupole moment Q of −132 mb (Stone, IAEA, INDC(NDS)-0833, 2021). A site's number counts its element's sites in the structure's order.", "The hyperfine field rests on the calculated magnetic order, leaves out its orbital and dipolar parts, and isn't given as a value. At Sb in Pd₂MnSb it was 15% too large (Phys. Rev. C 13, OSTI 7362589).", "The isomer shift is against CaSnO₃ or SnO₂, from the density at the nucleus by a straight line that is fitted to the measured shifts of 27 sites. How well it ranks similar crystals hasn't been tested.", "Spin–orbit coupling is left out, which can move the gradients at and beside Sn. In our tests it moved some heavy elements' by next to nothing, and Bi's in Bi₂Se₃ by over half.", "The gradients are those of the magnetic state, whose order, uneven filling of the orbitals or slight distortion can give a site a gradient or an asymmetry that the structure's symmetry forbids.", "The remaining notes are on the crystal's structure and ground state.", "r²SCAN can choose the wrong magnetic order, or give one to a crystal that really has none."], "caution": "The crystal's structure or ground state is in some doubt; see the notes after the results.", "values": {"sites": {"Sn1": {"isomer_shift_mm_per_s": 1.87, "quadrupole_splitting_mm_per_s": 0.58, "Vzz_1e21_V_per_m2": -6.97, "asymmetry": 0.19, "Vzz_axis": "at 38° to its shortest bond (to O)", "contact_hyperfine_field_T": null}, "Sn2": {"isomer_shift_mm_per_s": 3.84, "quadrupole_splitting_mm_per_s": 1.39, "Vzz_1e21_V_per_m2": -16.8, "asymmetry": 0.06, "Vzz_axis": "at 41° to its shortest bond (to O)", "contact_hyperfine_field_T": null}}, "mean_isomer_shift_mm_per_s": 2.86}, "structure": {"cell": {"a": 5.369, "b": 9.286, "c": 13.532, "beta": 113.55}, "sites": [["Sn", "2a", 0, 0.2095, 0], ["Sn", "2a", 0.067, 0.2133, 0.3436], ["P", "2a", 0.0349, 0.4883, 0.174], ["P", "2a", 0.3449, 0.2993, 0.8379], ["P", "2a", 0.5424, 0.032, 0.7795], ["P", "2a", 0.6292, 0.0226, 0.5793], ["P", "2a", 0.7337, 0.3066, 0.5019], ["O", "2a", 0.1215, 0.4041, 0.0988], ["O", "2a", 0.1187, 0.3034, 0.8758], ["O", "2a", 0.2907, 0.4131, 0.7437], ["O", "2a", 0.3218, 0.1521, 0.7737], ["O", "2a", 0.3408, 0.0117, 0.5013], ["O", "2a", 0.4135, 0.1106, 0.2507], ["O", "2a", 0.4395, 0.3291, 0.4343], ["O", "2a", 0.6501, 0.0878, 0.6919], ["O", "2a", 0.6289, 0.3228, 0.9198], ["O", "2a", 0.7898, 0.1467, 0.5486], ["O", "2a", 0.7773, 0.048, 0.8871], ["O", "2a", 0.8025, 0.1109, 0.0991], ["O", "2a", 0.8039, 0.3989, 0.6094], ["O", "2a", 0.9371, 0.3354, 0.4555], ["O", "2a", 0.9355, 0.4106, 0.2471]], "relaxed_in": "r²SCAN", "starting_structure": "a calculated one from the Materials Project"}, "ground_state": {"method": "r²SCAN", "program": "dft", "energy_above_hull_meV_per_atom": 67, "magnetic_order": "antiferromagnetic"}, "notes_on_the_results": {"notes": ["At Sn1 the calculation gives a contact hyperfine field of size 792.4 T.", "At Sn2 the calculation gives a contact hyperfine field of size 3.7 T.", "By Löwdin's projections, Sn1's valence shell holds 1.26 s and 1.27 p electrons, of which the p orbital along the axis of Vzz holds 0.46 electrons, and the two across it 0.40 each on average; Sn2's valence shell holds 1.82 s and 1.14 p electrons, of which the p orbital along the axis of Vzz holds 0.50 electrons, and the two across it 0.32 each on average. These counts move charge from anions to cations, so they compare only between sites with like neighbours, and to about 0.03 electron. In our tests an imbalance of under 0.2 electron followed the gradient poorly. In a few test crystals an s electron was worth about +3.6 mm/s of shift, and a p electron −0.4.", "The remaining notes are on the crystal's structure and ground state.", "Where a spin is spread over several atoms, as here, the gap in r²SCAN was typically about half of HSE06's in our tests.", "By the formula's charges, its Sn has a partly filled s shell, so in the real crystal those ions may split into two valences, and have no moments. In our tests the lowest forms of BaBiO₃, SrBiO₃ and BiO₂ had two Bi sites and no moments."]}, "run_times": {"this_property": ["r²SCAN single point with electric field gradients (44 atoms, 60 k-points, spin-polarised): 2.0 min on 16 vCPUs (AMD EPYC).", "r²SCAN single point (44 atoms, 60 k-points, spin-polarised): 2.7 min on 16 vCPUs (AMD EPYC).", "Together these used 75 vCPU-minutes."]}}